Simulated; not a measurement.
{"formula": "Sr2SiN2", "space_group": "Cmce", "property": "optical response and colour of a metal", "method": {"name": "r²SCAN", "program": "dft", "known_error": "In our tests on 21 metals, its reflectance near 633 nm missed the measured one by 4 percentage points in the median, but by 19 to 28 in copper, TiN and AuAl₂, and in an earlier test by 38 in VN."}, "notes": ["The spectrum is that of independent particles, without local fields or spin–orbit coupling. The free electrons' damping isn't calculated, but taken as 0.1 eV. The transitions between bands are smeared by 0.1 eV, and their lifetimes, which would smooth peaks and dips, are left out.", "A reflectance is a flat surface's at normal incidence, and the colour is that of its mirror reflection in daylight. They and ε are means over polarisations. The film is free-standing and has that mean ε, and the sunlight is AM1.5G. The sphere is far smaller than the wavelength, and a value for a range is a mean over photon energy. The dip is the lowest clear local minimum from 390 to 750 nm, and its place is only rough."], "caution": "Some of these results are doubtful; see the notes after them.", "values": {"unscreened_plasma_energy_of_free_electrons_eV": null, "polarisation_of_plasmon_and_onset": "none, as they are those of the mean ε", "lowest_plasmon_eV": null, "interband_onset_eV": null, "reflectance_percent": {"450 nm": 20, "550 nm": 19, "633 nm": 17, "650 nm": 17}, "permittivity_at_633_nm": {"ε1": 5.7, "ε2": 1.6}, "dip_in_reflectance": {"wavelength_nm": 710, "reflectance_percent": 16}, "interband_ε2": {"0.5 eV": 7.5, "0.75 eV": 1.5, "1 eV": 0.61, "1.25 eV": 0.65, "1.5 eV": 0.93, "2 eV": 1.6, "3 eV": 3.1, "5 eV": 4.4}, "colour_CIELAB": {"L*": 50, "a*": -1, "b*": -4, "C*": 4}, "sunlight_absorbed_by_an_opaque_piece_percent": 72, "daylight_through_a_10_nm_film_percent": 76, "width_of_hyperbolic_range_eV": 1.15, "absorption_of_a_small_sphere_in_water_um2_per_um3": {"400 to 700 nm": 5.7, "700 to 1350 nm": 11}, "mean_interband_ε2_from_800_to_2500_nm": 1.5}, "structure": {"cell": {"a": 5.412, "b": 11.202, "c": 12.011}, "sites": [["Sr", "8f", 0, 0.053, 0.1408], ["Sr", "8f", 0, 0.1424, 0.5688], ["Si", "8f", 0, 0.2353, 0.3278], ["N", "8f", 0, 0.0847, 0.36], ["N", "8f", 0, 0.1629, 0.9342]], "relaxed_in": "r²SCAN", "starting_structure": "a guess, made by putting other elements into another crystal's structure, and relaxing or resizing it with learned potentials"}, "ground_state": {"method": "r²SCAN", "program": "dft", "energy_above_hull_meV_per_atom": 108, "magnetic_order": "none"}, "notes_on_the_results": {"notes": ["In this method it is a semimetal, whose few free carriers depend on how the Fermi level is smeared. Their plasma energy comes out about 1.0 eV (1.6 along a, 0.2 along b and 0.7 along c), which is too rough to count as a value, and the plasmon gets none either.", "Up to 8 eV, the mean ε₂ of the transitions between bands has a local peak of 5.6 at 4.1 eV. It is already over 1 at 0.3 eV, the lowest energy that is looked at, so no onset is given. But it falls under 1 higher up. Counting only energies below 5 eV, it stays there longest from 0.85 eV, and that stretch ends at 1.54 eV.", "At 633 nm, by axis, ε is 1.8 + 1.0i along a, 7.5 + 1.4i along b and 7.9 + 2.4i along c. Depending on the polarisation, it reflects 5% along a, 22% along b and 24% along c, a contrast of 19 points.", "Between 0.5 and 5 eV, a small sphere of it in water absorbs with its most prominent peak at 1.27 eV, where its cross-section for each volume is 63 μm² per μm³ and ε is −3.4 + 0.71i for the polarisation that absorbs most. The sphere's plasmon needs ε₁ near −3.5 and a small ε₂.", "From 0.35 eV to 1.50 eV the crystal is hyperbolic: ε₁ is negative for one polarisation and positive for another, and in both larger in size than ε₂. The loss matters least at 1.00 eV, where ε is −9.3 + 1.4i along a, 6.2 + 0.33i along b and 6.3 + 0.42i along c. Its lower end is set by the positive ε₁, and just beyond it ε is 4.4 + 4.4i along b. Its upper end is set by the negative ε₁, and just beyond it ε is −0.63 + 0.66i along a.", "The remaining notes are on the crystal's structure and ground state.", "The ground state's bands, in r²SCAN, touch or overlap only slightly, and that functional can close a real gap."]}, "run_times": {"this_property": ["r²SCAN single point with independent-particle optics (20 atoms, 180 k-points, 90-point k-mesh for the optics, 214 bands, k·p interpolation between the k-points): 62 s on 16 vCPUs (AMD EPYC)."]}}